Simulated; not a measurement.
{"formula": "ScAl3", "space_group": "Pm-3m", "property": "optical response and colour of a metal", "method": {"name": "r²SCAN", "program": "dft", "known_error": "In our tests on 21 metals, its reflectance near 633 nm missed the measured one by 4 percentage points in the median, but by 19 to 28 in copper, TiN and AuAl₂, and in an earlier test by 38 in VN."}, "notes": ["The spectrum is that of independent particles, without local fields or spin–orbit coupling. The free electrons' damping isn't calculated, but taken as 0.1 eV. The transitions between bands are smeared by 0.1 eV, and their lifetimes, which would smooth peaks and dips, are left out.", "A reflectance is a flat surface's at normal incidence, and the colour is that of its mirror reflection in daylight. They and ε are means over polarisations. The film is free-standing and has that mean ε, and the sunlight is AM1.5G. The sphere is far smaller than the wavelength, and a value for a range is a mean over photon energy. The dip is the lowest clear local minimum from 390 to 750 nm, and its place is only rough.", "The lowest plasmon is taken as the first energy at which ε₁ rises through zero with an ε₂ under 2, or under 5 if that zero is sharp. The strongest peak of energy loss can lie far higher. Over 8 eV ε₁ often grazes zero, so the plasmon can be many eV wide, and another zero could have counted. Its energy hasn't been tested against measurement."], "caution": "The crystal's structure or ground state is in some doubt; see the notes after the results.", "values": {"unscreened_plasma_energy_of_free_electrons_eV": 5.91, "lowest_plasmon_eV": 15.54, "interband_onset_eV": null, "reflectance_percent": {"450 nm": 63, "550 nm": 65, "633 nm": 59, "650 nm": 59}, "permittivity_at_633_nm": {"ε1": 11, "ε2": 35}, "dip_in_reflectance": {"wavelength_nm": 420, "reflectance_percent": 58}, "interband_ε2": {"0.5 eV": 2.8, "0.75 eV": 8.3, "1 eV": 14, "1.25 eV": 16, "1.5 eV": 17, "2 eV": 35, "3 eV": 20, "5 eV": 12}, "colour_CIELAB": {"L*": 83, "a*": -3, "b*": 0, "C*": 3}, "sunlight_absorbed_by_an_opaque_piece_percent": 40, "daylight_through_a_10_nm_film_percent": 11, "absorption_of_a_small_sphere_in_water_um2_per_um3": {"400 to 700 nm": 9.6, "700 to 1350 nm": 5.1}, "mean_interband_ε2_from_800_to_2500_nm": 12}, "structure": {"cell": {"a": 4.086}, "sites": [["Sc", "1a", 0, 0, 0], ["Al", "3c", 0, 0.5, 0.5]], "relaxed_in": "r²SCAN", "starting_structure": "a calculated one from the Materials Project"}, "ground_state": {"method": "r²SCAN", "program": "dft", "energy_above_hull_meV_per_atom": 0, "magnetic_order": "none"}, "notes_on_the_results": {"notes": ["The mean ε₁ first rises through zero at 1.08 eV, but with an ε₂ of 18 that is too damped to count as a plasmon. The lowest zero that is sharp, or has little loss, is the plasmon at 15.54 eV.", "Up to 8 eV, the mean ε₂ of the transitions between bands has local peaks of 39 at 2.1 eV and 14 at 4.5 eV. It is already over 1 at 0.3 eV, the lowest energy that is looked at, so no onset is given. A clear window, in which it stays under 1 just above the plasmon, is looked for only where the plasmon lies under 5 eV.", "Between 0.5 and 5 eV, a small sphere of it in water absorbs with its most prominent peak at 1.10 eV, where its cross-section for each volume is 6.3 μm² per μm³ and ε is 0.65 + 18i. By 5 eV that cross-section has risen further, to 42. The sphere's plasmon needs ε₁ near −3.5 and a small ε₂.", "The remaining notes are on the crystal's structure and ground state.", "Learned potentials relaxed some other structures of this formula and put them higher, and DFT didn't calculate them, so one may still be lower."]}, "run_times": {"this_property": ["r²SCAN single point with independent-particle optics (4 atoms, 864 k-points, 26 empty bands): 15 s on 4 vCPUs (AMD EPYC)."]}}